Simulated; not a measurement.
{"material": "amorphous Si₀.₉Al₀.₁O₀.₄₃N₁.₀₁ on GaN", "family": "amorphous insulators on GaN and silicon carbide", "design": {"channel": "GaN", "host": "Si", "guest": "Al", "share": 0.1, "nitrogen": 0.7}, "what": "one cell of amorphous Si₀.₉Al₀.₁O₀.₄₃N₁.₀₁", "formula": "Al5N53O22Si47", "method": "Quenched from the melt with the learned potential PET-MAD, which also gave the vibrations, and relaxed with its cell in r²SCAN (our DFT code). The gap with vibrations is from one snapshot, so its difference from the gap at rest is noisy. A gap is at Γ. It passes over one filled level for every 20 anions, and up to as many empty ones that are spread over fewer than ten atoms. The optical permittivity is from r²SCAN in VASP.", "check_against_measurements": {"summary": "Barriers for holes were compared with 18 photoemission values from three groups, mostly of simple oxides on GaN. A change of insulator within one group's values was 0.63 eV off, against 1.03 eV for predicting no change, but among the metal oxides alone it was hardly better than predicting no change. Barriers for electrons failed the same check (1.6 eV off, no better than no change), and oxynitrides, the interface's own dipole and the other properties are unchecked.", "properties": {"barrier for holes": {"bar": "missed, with an error in a change of 0.63 eV, where 0.5 was allowed and predicting no change gives 1.03", "least_change_taken_as_resolved": "0.65 eV"}}, "failed": {"barrier for electrons": "an error in a change of 1.63 eV, against a bar of 0.50 and 1.60 for predicting no change"}}, "known_limit": "Against 12 measured cases on GaN and SiC, ten of this method's conduction edges were within about 0.8 eV, as often high as low. MgO's was about 3 eV too low, and that of an oxide of Al and Ti 1.5 eV too high. So a change in the barrier for electrons between insulators was no better than predicting none.", "caveats": ["By our own rule, a cell is partly crystallised if its cations' strongest Bragg peak is over half a perfect crystal's. Glassy ones have 0.15 to 0.4 of it, and some lie between.", "The hybrid's gaps of these glasses can miss those of real films by about 2 eV either way. Silica's is 9.9 eV against a measured 8.9 (Afanas'ev and Stesmans, 2000), and MgO's barriers on GaN are 2.3 eV for holes and 0.1 for electrons, against a measured 1.2 and 2.8 (Supardan and colleagues, 2019)."], "quench_ps": 13.8, "partly_crystallised": false, "density_g_cm3": 2.657, "optical_permittivity_zz": 3.329, "gap_ev": {"r2scan": 3.667, "hse06": 4.582, "dielectric_dependent_pbe0": 5.771, "dielectric_dependent_pbe0_with_vibrations": 5.618}, "cations": {"Al": {"anions_around": 3.8, "median_bond_angstrom": 1.878}, "Si": {"anions_around": 3.957, "median_bond_angstrom": 1.721}}, "largest_force_left_ev_angstrom": 0.019, "structure_from_learned_potential": {"lattice_angstrom": [[11.712, 0.0, 0.0], [0.0, 11.712, 0.0], [0.0, 0.0, 11.712]], "sites_fractional": [["O", 0.4943, 0.9885, 0.2783], ["N", 0.1372, 0.2354, 0.72], ["Si", 0.4389, 0.0646, 0.0448], ["N", 0.7779, 0.5322, 0.1283], ["Si", 0.6417, 0.6812, 0.8344], ["Si", 0.0355, 0.4464, 0.3311], ["O", 0.3179, 0.0885, 0.9814], ["Si", 0.4077, 0.3922, 0.8384], ["Si", 0.3198, 0.0119, 0.5903], ["O", 0.9827, 0.3857, 0.9388], ["N", 0.4013, 0.1829, 0.3808], ["N", 0.2321, 0.5928, 0.2252], ["Si", 0.3705, 0.5334, 0.6839], ["Al", 0.7566, 0.6695, 0.059], ["N", 0.2108, 0.1819, 0.2891], ["Si", 0.4761, 0.0554, 0.3961], ["N", 0.2613, 0.895, 0.6566], ["Si", 0.4651, 0.5801, 0.4547], ["N", 0.4892, 0.5433, 0.5958], ["Si", 0.6772, 0.0451, 0.912], ["N", 0.7659, 0.7119, 0.9056], ["N", 0.9328, 0.927, 0.1846], ["N", 0.5712, 0.1262, 0.9955], ["Si", 0.9077, 0.5114, 0.1855], ["N", 0.1913, 0.7753, 0.8403], ["N", 0.6169, 0.0835, 0.4305], ["Al", 0.0385, 0.2686, 0.8686], ["N", 0.7863, 0.2643, 0.1261], ["N", 0.3918, 0.9597, 0.4715], ["O", 0.9681, 0.8591, 0.7852], ["N", 0.6289, 0.9095, 0.8896], ["Si", 0.2251, 0.6345, 0.8171], ["Si", 0.2859, 0.4733, 0.2861], ["N", 0.938, 0.1939, 0.7615], ["O", 0.4215, 0.1504, 0.1548], ["N", 0.6848, 0.7799, 0.4635], ["Al", 0.657, 0.1799, 0.1284], ["Si", 0.585, 0.7252, 0.377], ["N", 0.3476, 0.8207, 0.2595], ["N", 0.2663, 0.6392, 0.672], ["N", 0.332, 0.7042, 0.0414], ["N", 0.3515, 0.3658, 0.2026], ["Si", 0.7471, 0.8512, 0.954], ["N", 0.1394, 0.0109, 0.1163], ["Si", 0.0926, 0.6327, 0.1974], ["Si", 0.0576, 0.886, 0.1194], ["N", 0.9341, 0.3804, 0.257], ["O", 0.2429, 0.2914, 0.5203], ["Si", 0.4756, 0.873, 0.206], ["O", 0.1134, 0.1866, 0.9634], ["Si", 0.8208, 0.8259, 0.4551], ["N", 0.9946, 0.5792, 0.296], ["Si", 0.7888, 0.2082, 0.7331], ["O", 0.0156, 0.843, 0.9944], ["Si", 0.2747, 0.8946, 0.8032], ["Si", 0.824, 0.4321, 0.6085], ["O", 0.5372, 0.335, 0.7824], ["O", 0.5751, 0.329, 0.1455], ["O", 0.3657, 0.5028, 0.3957], ["N", 0.6283, 0.5426, 0.7909], ["O", 0.1658, 0.4136, 0.3426], ["N", 0.4334, 0.3168, 0.9601], ["N", 0.1476, 0.9878, 0.8584], ["Si", 0.3481, 0.2225, 0.2458], ["Si", 0.354, 0.8239, 0.4098], ["N", 0.4541, 0.7272, 0.446], ["N", 0.8413, 0.8268, 0.5984], ["Si", 0.4268, 0.6231, 0.9775], ["Si", 0.6681, 0.4103, 0.8101], ["N", 0.0513, 0.0195, 0.3568], ["N", 0.1284, 0.7712, 0.175], ["N", 0.4009, 0.9118, 0.8493], ["Si", 0.4972, 0.858, 0.9337], ["Si", 0.733, 0.0648, 0.338], ["O", 0.9417, 0.7992, 0.3867], ["Si", 0.6329, 0.5849, 0.6467], ["Si", 0.0741, 0.854, 0.8725], ["Si", 0.9729, 0.8562, 0.6452], ["N", 0.6373, 0.9554, 0.6395], ["N", 0.7512, 0.8165, 0.0978], ["N", 0.7536, 0.5493, 0.5848], ["N", 0.9978, 0.2043, 0.5156], ["Si", 0.2768, 0.2569, 0.6565], ["N", 0.5333, 0.7125, 0.9324], ["N", 0.4732, 0.9233, 0.0698], ["Si", 0.2097, 0.764, 0.6031], ["Si", 0.0441, 0.5044, 0.9607], ["N", 0.7654, 0.353, 0.7206], ["Si", 0.0581, 0.0675, 0.4959], ["Si", 0.6727, 0.061, 0.5623], ["O", 0.9682, 0.405, 0.6396], ["N", 0.8014, 0.9936, 0.9792], ["O", 0.0709, 0.7607, 0.6138], ["Si", 0.0147, 0.2738, 0.6468], ["N", 0.3303, 0.3854, 0.7131], ["N", 0.1297, 0.5475, 0.8662], ["N", 0.0145, 0.559, 0.0898], ["N", 0.3778, 0.5468, 0.8455], ["N", 0.6698, 0.3611, 0.9431], ["O", 0.2026, 0.0784, 0.5], ["O", 0.5744, 0.7818, 0.249], ["N", 0.6278, 0.7256, 0.6947], ["N", 0.8172, 0.9615, 0.3947], ["Si", 0.1811, 0.0699, 0.9849], ["Al", 0.0637, 0.0777, 0.7428], ["Al", 0.7118, 0.3935, 0.0866], ["N", 0.3496, 0.1325, 0.6575], ["Si", 0.7986, 0.9524, 0.1239], ["N", 0.684, 0.1583, 0.8217], ["O", 0.5831, 0.5826, 0.3766], ["O", 0.4733, 0.5178, 0.0622], ["O", 0.8275, 0.3589, 0.4884], ["N", 0.0263, 0.9912, 0.6135], ["N", 0.8205, 0.1834, 0.3485], ["N", 0.7744, 0.1578, 0.5916], ["Si", 0.1019, 0.0977, 0.2364], ["Si", 0.2628, 0.1884, 0.4298], ["N", 0.71, 0.0448, 0.1974], ["Si", 0.8813, 0.2442, 0.2278], ["Si", 0.2762, 0.7279, 0.1682], ["Si", 0.4538, 0.3829, 0.0918], ["Si", 0.6885, 0.8264, 0.6135], ["Si", 0.8518, 0.224, 0.482], ["Si", 0.9424, 0.9282, 0.3273], ["Si", 0.5776, 0.2517, 0.9045], ["O", 0.2365, 0.7755, 0.467], ["O", 0.9966, 0.1752, 0.1929]]}, "structure_after_r2scan": {"lattice_angstrom": [[11.587, 0.264, 0.069], [0.264, 11.607, -0.097], [0.069, -0.097, 11.854]], "sites_fractional": [["O", 0.4971, 0.9842, 0.2801], ["N", 0.1378, 0.2336, 0.7217], ["Si", 0.4396, 0.0656, 0.0472], ["N", 0.7739, 0.5326, 0.1253], ["Si", 0.6456, 0.683, 0.833], ["Si", 0.0321, 0.4538, 0.3284], ["O", 0.317, 0.0933, 0.9858], ["Si", 0.4043, 0.3952, 0.8387], ["Si", 0.3251, 0.0082, 0.5913], ["O", 0.9757, 0.3934, 0.928], ["N", 0.3975, 0.1822, 0.3817], ["N", 0.2316, 0.5947, 0.2246], ["Si", 0.3743, 0.5291, 0.6776], ["Al", 0.749, 0.6685, 0.0552], ["N", 0.2066, 0.1825, 0.2929], ["Si", 0.4765, 0.0531, 0.3969], ["N", 0.2669, 0.8931, 0.6582], ["Si", 0.4729, 0.5755, 0.4521], ["N", 0.4951, 0.539, 0.5924], ["Si", 0.6777, 0.0436, 0.9113], ["N", 0.7713, 0.7078, 0.9035], ["N", 0.9316, 0.9279, 0.1849], ["N", 0.5708, 0.1275, 0.996], ["Si", 0.9059, 0.5128, 0.1803], ["N", 0.1961, 0.7738, 0.8387], ["N", 0.615, 0.0855, 0.4321], ["Al", 0.0351, 0.2686, 0.865], ["N", 0.7836, 0.2649, 0.1298], ["N", 0.3959, 0.9568, 0.4711], ["O", 0.9695, 0.8653, 0.7844], ["N", 0.6313, 0.9073, 0.8901], ["Si", 0.2281, 0.6302, 0.8134], ["Si", 0.2844, 0.4766, 0.2902], ["N", 0.9383, 0.191, 0.759], ["O", 0.4215, 0.1504, 0.1578], ["N", 0.689, 0.778, 0.4618], ["Al", 0.6546, 0.1823, 0.1299], ["Si", 0.5917, 0.7194, 0.3759], ["N", 0.3483, 0.8208, 0.2619], ["N", 0.2679, 0.6359, 0.668], ["N", 0.3322, 0.7125, 0.0445], ["N", 0.3456, 0.3652, 0.2042], ["Si", 0.7527, 0.8486, 0.9537], ["N", 0.1402, 0.011, 0.1146], ["Si", 0.0902, 0.6349, 0.1925], ["Si", 0.0574, 0.8891, 0.1158], ["N", 0.9324, 0.3842, 0.2582], ["O", 0.2369, 0.2916, 0.5251], ["Si", 0.4773, 0.8694, 0.2063], ["O", 0.1082, 0.1913, 0.9651], ["Si", 0.824, 0.8267, 0.4547], ["N", 0.9887, 0.5856, 0.2877], ["Si", 0.7876, 0.2048, 0.7314], ["O", 0.0178, 0.8463, 0.9917], ["Si", 0.2778, 0.8921, 0.8035], ["Si", 0.8242, 0.4315, 0.6121], ["O", 0.5369, 0.3374, 0.7854], ["O", 0.5696, 0.3281, 0.1419], ["O", 0.3703, 0.5037, 0.3944], ["N", 0.6274, 0.5447, 0.7891], ["O", 0.1642, 0.4242, 0.3514], ["N", 0.4279, 0.3192, 0.9587], ["N", 0.1494, 0.9889, 0.8589], ["Si", 0.3444, 0.2225, 0.2497], ["Si", 0.3567, 0.8229, 0.4098], ["N", 0.4593, 0.7231, 0.4445], ["N", 0.8415, 0.8285, 0.5971], ["Si", 0.4269, 0.6262, 0.9794], ["Si", 0.6662, 0.4107, 0.8122], ["N", 0.0544, 0.0147, 0.3555], ["N", 0.1259, 0.7735, 0.1746], ["N", 0.4012, 0.9118, 0.8548], ["Si", 0.4998, 0.8576, 0.9372], ["Si", 0.7321, 0.0679, 0.338], ["O", 0.9485, 0.7973, 0.3872], ["Si", 0.6335, 0.586, 0.6477], ["Si", 0.076, 0.8565, 0.8709], ["Si", 0.9731, 0.8567, 0.6453], ["N", 0.6307, 0.9584, 0.6373], ["N", 0.7533, 0.816, 0.0958], ["N", 0.7596, 0.5548, 0.5889], ["N", 0.997, 0.2002, 0.5165], ["Si", 0.2767, 0.2568, 0.6574], ["N", 0.5387, 0.7095, 0.9381], ["N", 0.4763, 0.923, 0.0726], ["Si", 0.2137, 0.7634, 0.6023], ["Si", 0.0407, 0.5082, 0.954], ["N", 0.763, 0.3512, 0.7196], ["Si", 0.0595, 0.0615, 0.4945], ["Si", 0.6693, 0.0621, 0.5621], ["O", 0.9675, 0.4034, 0.6413], ["N", 0.8015, 0.9915, 0.9807], ["O", 0.0742, 0.7578, 0.6151], ["Si", 0.0154, 0.2704, 0.646], ["N", 0.3307, 0.3858, 0.713], ["N", 0.1301, 0.5482, 0.8631], ["N", 0.0142, 0.5597, 0.0858], ["N", 0.3755, 0.5508, 0.8456], ["N", 0.6671, 0.3626, 0.9438], ["O", 0.2038, 0.0762, 0.5007], ["O", 0.5774, 0.7722, 0.2482], ["N", 0.6261, 0.7289, 0.6958], ["N", 0.8178, 0.9616, 0.3935], ["Si", 0.1798, 0.0726, 0.9861], ["Al", 0.0657, 0.0735, 0.7402], ["Al", 0.7083, 0.3946, 0.0863], ["N", 0.3544, 0.1312, 0.6535], ["Si", 0.7967, 0.9519, 0.1243], ["N", 0.6848, 0.1567, 0.8225], ["O", 0.594, 0.5746, 0.3761], ["O", 0.4663, 0.5175, 0.0635], ["O", 0.8231, 0.3575, 0.4934], ["N", 0.0278, 0.988, 0.6111], ["N", 0.818, 0.1855, 0.35], ["N", 0.773, 0.1541, 0.5914], ["Si", 0.1022, 0.0962, 0.2387], ["Si", 0.2582, 0.188, 0.4324], ["N", 0.7066, 0.048, 0.1994], ["Si", 0.8777, 0.2482, 0.2315], ["Si", 0.2755, 0.7302, 0.1716], ["Si", 0.4456, 0.3825, 0.0915], ["Si", 0.6863, 0.8268, 0.6127], ["Si", 0.8498, 0.2216, 0.4835], ["Si", 0.9456, 0.925, 0.3257], ["Si", 0.576, 0.2532, 0.9068], ["O", 0.2388, 0.7777, 0.4677], ["O", 0.9944, 0.1741, 0.196]]}, "run_times": ["r²SCAN and HSE06 on the channel's crystal in our DFT code (4 atoms): 11 s on 16 vCPUs (Intel Xeon).", "melt, quench and vibrations of the glass with PET-MAD, 6 runs (127 atoms): 2,326 to 2,972 s each on 4 vCPUs (AMD EPYC).", "r²SCAN relaxation of the glass in our DFT code, 6 runs (127 atoms): 97 to 188 s each on 16 vCPUs (AMD EPYC, Intel Xeon).", "levels of the glass in our DFT code, once with HSE06 and twice with dielectric-dependent PBE0, 6 runs (127 atoms): 137 to 743 s each on 16 vCPUs (AMD EPYC, Intel Xeon).", "melt and quench of the insulator on the channel with PET-MAD, 10 runs (314 atoms): 1,447 to 2,770 s each on 16 vCPUs (AMD EPYC).", "r²SCAN relaxation of the stack in our DFT code, 10 runs (404 atoms): 305 to 1,534 s each on 16 vCPUs (AMD EPYC, Intel Xeon)."]}